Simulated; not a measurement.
{"formula": "NbNi3Pd2", "space_group": "Cmmm", "property": "magnetic ground state among collinear orders", "method": {"name": "r²SCAN", "program": "dft", "known_error": "On metals of V to Ni other than oxides and halides in our tests, it told rightly whether a magnet has a net moment or is an antiferromagnet in 82 of 96, made strong magnets' net moments 14% too large on average, and gave moments to 13 of 22 that have no magnetic order. Its competing phases and elements may have used any of our builds. Put on one zero, their energies agreed within 0.13 meV per atom in nine of ten, but about one magnetic run in fifty ended in another state."}, "structure": {"cell": {"a": 3.806, "b": 11.273, "c": 3.65}, "sites": [["Nb", "2a", 0, 0, 0], ["Ni", "2c", 0.5, 0, 0.5], ["Ni", "4j", 0, 0.1633, 0.5], ["Pd", "4i", 0, 0.3365, 0]], "relaxed_in": "r²SCAN", "starting_structure": "a calculated one from the Alexandria database"}, "values": {"magnetic_order": "none", "kind_of_order_is_decided_in_this_method": true, "net_moment_μB_per_formula_unit": 0.0}, "ground_state": {"method": "r²SCAN", "program": "dft", "energy_above_hull_meV_per_atom": 111}, "notes_on_the_results": {"notes": ["No lower state came from starting with parallel or opposed spins."]}}